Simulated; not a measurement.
{"formula": "Sc6Cu5Ga", "space_group": "Cmmm", "property": "orbital make-up of the electronic states", "method": {"name": "r²SCAN, with Löwdin's projections of the states", "program": "our DFT code", "known_error": "In our tests on 61 crystals, our DFT code and VASP agreed within 0.05 eV on a centre and 1 point on a share nine times in ten, but another choice of orbitals often changes a share by 10 to 60% of itself, and typically moves a centre by 0.1 eV, or by 0.3 for an early metal's d and 0.7 for a metal's p."}, "notes": ["Our DFT code projects the states on free atoms' orbitals, made orthogonal by Löwdin's method, and our own script averages over energy, so counts and shares are approximate.", "A shell's centre is the mean energy of the middle 80% of its filled states, over all its element's atoms, and its marks are the means around their 10% and 90% points. Its count includes its share of the bonds, so a formally empty shell has one too.", "Energies are from the Fermi level, and states are counted down to −12 eV, or −17 for Sc 3d, Ga 4s and Ga 4p. A shell may have gaps between its marks, so its centre is a mean and needn't be a level. Weight in a distant band can pull a mark far out, and the centre too.", "Densities of states are of both spins, and are converged to about 5%, except beside narrow peaks and in dips. Those at the Fermi level are averaged over about 0.1 eV, so beside a steep edge they take in its tail.", "The rest of the states lies in shells that aren't named, such as most elements' outer s, or in no orbital, as between the atoms. Most metals' empty p shells aren't projected on, so their neighbours' counts and shares take in part of that weight.", "The d shell of Sc is wide enough to take in part of the neighbours' states, so its weight in the filled states and at the Fermi level can be too high."], "values": {"filled_shells": {"Sc 3d": {"electrons_per_atom": 1.9, "centre_eV": -1.92, "lower_mark_eV": -4.2, "upper_mark_eV": -0.3}, "Cu 3d": {"electrons_per_atom": 9.7, "centre_eV": -3.34, "lower_mark_eV": -3.8, "upper_mark_eV": -2.8}, "Ga 4s": {"electrons_per_atom": 1.3, "centre_eV": -6.61, "lower_mark_eV": -7.8, "upper_mark_eV": -3.1}, "Ga 4p": {"electrons_per_atom": 3.0, "centre_eV": -2.26, "lower_mark_eV": -4.8, "upper_mark_eV": -0.5}}, "states_at_the_fermi_level_per_eV_per_atom": 0.61, "mean_states_per_eV_per_atom_in_ranges_from_the_fermi_level": {"−1.5 to 0 eV": 0.6, "−0.3 to 0 eV": 0.55, "0 to 0.3 eV": 0.65, "0 to 1.5 eV": 0.87}, "shares_at_the_fermi_level_percent": {"Sc 3d": 62, "Cu 3d": 7, "Ga 4p": 6, "the rest": 24}, "states_at_the_fermi_level_per_eV_per_atom_of_its_element": {"Sc 3d": 0.76, "Cu 3d": 0.11, "Ga 4s": 0.02, "Ga 4p": 0.44}}, "structure": {"cell": {"a": 4.582, "b": 13.786, "c": 6.562}, "sites": [["Sc", "4k", 0, 0, 0.2421], ["Sc", "8n", 0, 0.3309, 0.2461], ["Cu", "2b", 0.5, 0, 0], ["Cu", "4i", 0, 0.1668, 0], ["Cu", "4j", 0, 0.162, 0.5], ["Ga", "2c", 0.5, 0, 0.5]], "relaxed_in": "r²SCAN", "starting_structure": "a calculated one from the Alexandria database"}, "ground_state": {"method": "r²SCAN", "program": "our DFT code", "energy_above_hull_meV_per_atom": 2, "magnetic_order": "none"}, "notes_on_the_results": {"notes": ["Within 1.5 eV of the Fermi level the density of states, per eV and atom and averaged over about 0.1 eV, is highest (1.73) at +0.60 eV. It stays above half of that from +0.33 to +0.72 eV. Within 1.5 eV of the Fermi level it is lowest (0.18) at +0.95 eV."]}, "run_times": {"this_property": ["Our DFT code, r²SCAN single point with density of states (12 atoms, 384 k-points, 2,250-point k-mesh for the density of states): 58 s on 16 vCPUs (AMD EPYC)."]}}